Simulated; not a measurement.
{"formula": "NiMn2S4", "space_group": "Fd-3m", "property": "magnetic moments under pressure", "method": {"name": "r²SCAN, from cells of slightly less and more volume with the shape and atoms relaxed, at 0 K", "program": "dft", "known_error": "In our tests of r²SCAN on three strongly magnetic metals, the net moment's fall with pressure was within 12% of the measured one in two of them, but three times too small in YFe₂, and in 29 crystals whose d ln m/d ln V was 1 or more, another meta-GGA found no magnetic order in half, and typically differed by a factor of two in the rest."}, "notes": ["The remaining notes are on the crystal's structure and ground state.", "Without a U, r²SCAN can turn an insulating sulfide or selenide with moments into a metal, as r²SCAN did GaV₄S₈ in our tests, though most such metals had no gap in HSE06 either.", "r²SCAN can give a metal moments that are too large, or that the real one lacks, and can choose the wrong order."], "caution": "The crystal's structure or ground state is in some doubt; see the notes after the results.", "structure": {"origin_choice": 2, "cell": {"a": 9.809}, "sites": [["Ni", "8a", 0.125, 0.125, 0.125], ["Mn", "16d", 0.5, 0.5, 0.5], ["S", "32e", 0.2543, 0.2543, 0.2543]], "relaxed_in": "r²SCAN", "starting_structure": "a calculated one, made by putting other elements into a structure from the Materials Project or the Crystallography Open Database and relaxing it with the learned potential PET-OMat"}, "values": {"log_moment_slope_with_log_volume": 1.12, "hydrostatic_bulk_modulus_GPa": 76.9}, "ground_state": {"method": "r²SCAN", "program": "dft", "energy_above_hull_meV_per_atom": 3, "magnetic_order": "ferrimagnetic"}, "notes_on_the_results": {"notes": ["With 2% less and more volume (steps of 0.02 in ln V), and the shape and atoms relaxed, in the same magnetic order, the pressure changes by +1.59 and −1.49 GPa, which is a bulk modulus of 76.9 GPa.", "The integral of the spin density's size, which is 1.35 μB per atom, changes by −2.33% when squeezed and by +2.16% when stretched, so d ln m/d ln V is 1.12. The net moment changes by −0.002 and 0.000 μB per formula unit.", "The remaining notes are on the crystal's structure and ground state.", "Learned potentials relaxed some other structures of this formula and put them higher, and DFT didn't calculate them, so one may still be lower."]}, "run_times": {"this_property": ["r²SCAN relaxation in a fixed cell, 3 runs (14 atoms, 7×7×7 k-mesh, spin-polarised): from 13 s (2 steps) to 18 s (3 steps) on 16 vCPUs (AMD EPYC), summing to 46 s."]}}